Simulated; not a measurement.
{"formula": "Sc3Al", "space_group": "P6_3/mmc", "property": "optical response and colour of a metal", "method": {"name": "r²SCAN", "program": "dft", "known_error": "In our tests on 21 metals, its reflectance near 633 nm missed the measured one by 4 percentage points in the median, but by 19 to 28 in copper, TiN and AuAl₂, and in an earlier test by 38 in VN."}, "notes": ["The spectrum is that of independent particles, without local fields or spin–orbit coupling. The free electrons' damping isn't calculated, but taken as 0.1 eV. The transitions between bands are smeared by 0.1 eV, and their lifetimes, which would smooth peaks and dips, are left out.", "A reflectance is a flat surface's at normal incidence, and the colour is that of its mirror reflection in daylight. They and ε are means over polarisations. The film is free-standing and has that mean ε, and the sunlight is AM1.5G. The sphere is far smaller than the wavelength, and a value for a range is a mean over photon energy. The dip is the lowest clear local minimum from 390 to 750 nm, and its place is only rough.", "These are the figures of the magnetic order that is given, and can change much with that order. The plasma energy and colour can be far off if the moments are false.", "The lowest plasmon is taken as the first energy at which ε₁ rises through zero with an ε₂ under 2, or under 5 if that zero is sharp. The strongest peak of energy loss can lie far higher. Over 8 eV ε₁ often grazes zero, so the plasmon can be many eV wide, and another zero could have counted. Its energy hasn't been tested against measurement.", "The remaining notes are on the crystal's structure and ground state.", "r²SCAN can give a metal moments that are too large, or that the real one lacks, and can choose the wrong order."], "caution": "The crystal's structure or ground state is in some doubt; see the notes after the results.", "structure": {"cell": {"a": 6.301, "c": 5.075}, "sites": [["Sc", "6h", 0.8287, 0.6574, 0.25], ["Al", "2c", "1/3", "2/3", 0.25]], "relaxed_in": "r²SCAN", "starting_structure": "a calculated one from the Materials Project"}, "values": {"unscreened_plasma_energy_of_free_electrons_eV": 2.7, "least_unscreened_plasma_energy_over_polarisations_eV": 2.64, "polarisation_of_plasmon_and_onset": "none, as they are those of the mean ε", "lowest_plasmon_eV": 13.57, "interband_onset_eV": null, "reflectance_percent": {"450 nm": 45, "550 nm": 49, "633 nm": 56, "650 nm": 56}, "permittivity_at_633_nm": {"ε1": -3.8, "ε2": 18}, "dip_in_reflectance": {"wavelength_nm": 470, "reflectance_percent": 43}, "interband_ε2": {"0.5 eV": 28, "0.75 eV": 28, "1 eV": 31, "1.25 eV": 34, "1.5 eV": 23, "2 eV": 16, "3 eV": 12, "5 eV": 5.9}, "plasmonic_quality_−ε1/ε2_at_633_nm": 0.22, "colour_CIELAB": {"L*": 76, "a*": 5, "b*": 5, "C*": 7}, "sunlight_absorbed_by_an_opaque_piece_percent": 46, "daylight_through_a_10_nm_film_percent": 33, "width_of_hyperbolic_range_eV": 0.0, "absorption_of_a_small_sphere_in_water_um2_per_um3": {"400 to 700 nm": 19, "700 to 1350 nm": 5.4}, "mean_interband_ε2_from_800_to_2500_nm": 29}, "ground_state": {"method": "r²SCAN", "program": "dft", "energy_above_hull_meV_per_atom": 0, "magnetic_order": "ferromagnetic"}, "notes_on_the_results": {"notes": ["The free electrons' plasma energy is 2.70 eV (2.6 across c and 2.8 along c). The mean ε₁ first rises through zero at 0.58 eV, but with an ε₂ of 30 that is too damped to count as a plasmon. The lowest zero that is sharp, or has little loss, is the plasmon at 13.57 eV.", "Up to 8 eV, the mean ε₂ of the transitions between bands has local peaks of 37 at 1.2 eV and 9.3 at 5.6 eV. It is already over 1 at 0.3 eV, the lowest energy that is looked at, so no onset is given. A clear window, in which it stays under 1 just above the plasmon, is looked for only where the plasmon lies under 5 eV.", "The absorption of a small sphere of it in water has no strong, clear peak between 0.5 and 5 eV, but rises to 66 μm² per μm³ by 5 eV. The sphere's plasmon needs ε₁ near −3.5 and a small ε₂.", "From 2.39 eV to 2.98 eV, ε₁ is negative for one polarisation and positive for another, and that is the widest of several such stretches. But to count as hyperbolic it has to be larger in size than ε₂ in both, and no such range is 0.05 eV wide. Within that stretch it comes nearest at 2.79 eV, where ε is 1.9 + 12i across c and −2.2 + 13i along c.", "The remaining notes are on the crystal's structure and ground state.", "Learned potentials relaxed some other structures of this formula and put them higher, and DFT didn't calculate them, so one may still be lower."]}, "run_times": {"this_property": ["r²SCAN single point with independent-particle optics (8 atoms, 640 k-points, 120 bands, k·p interpolation between the k-points, spin-polarised): 2.1 min on 4 vCPUs (AMD EPYC)."]}}